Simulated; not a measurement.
{"material": "amorphous Si₇₈Al₂₂ oxynitride with 55% N", "nominal_atomic_percent": {"Al": 8.86, "N": 32.84, "O": 26.87, "Si": 31.42}, "how_its_cells_were_made": "The learned potential PET-MAD-S 1.6 cooled 6 melts of about 100 atoms (starting temperature 3600 to 4200 K) at 80 to 93 K/ps, with its pressure corrected to DFT's, to 45% of their starting temperature, and then to 300 K in a few ps. VASP, in r²SCAN+rVV10 without spin, then relaxed each glass's atoms and volume at 0 K. Springs kept the hot anions from pairing. So fast a quench leaves more disorder than a real glass has, and the composition may really crystallise or unmix.", "cell": "Number 4 of 6. One cell's values scatter about the glass's.", "atoms_in_the_cell": {"Al": 9, "N": 33, "O": 28, "Si": 32}, "structure": {"method": "A learned potential's quench, last relaxed in r²SCAN+rVV10 by our DFT code.", "cubic_cell_side_angstrom": 10.486, "positions_angstrom": {"Al": [[0.54, 6.43, 1.01], [9.08, 0.49, 3.75], [5.51, 9.3, 0.08], [1.56, 1.42, 10.43], [6.51, 7.76, 2.72], [9.37, 7.44, 3.31], [5.56, 6.73, 6.59], [10.37, 6.67, 6.22], [3.76, 0.47, 7.99]], "N": [[10.13, 1.91, 3.14], [5.45, 6.35, 8.36], [1.25, 0.13, 4.72], [4.61, 0.03, 4.25], [1.91, 8.81, 3.35], [5.0, 0.18, 1.34], [7.3, 1.18, 10.48], [10.07, 8.12, 0.96], [2.52, 9.58, 7.75], [0.26, 2.65, 0.38], [4.32, 5.48, 10.36], [8.3, 3.19, 1.39], [1.17, 7.99, 5.97], [1.03, 2.68, 5.37], [5.44, 2.97, 0.84], [0.46, 10.32, 9.81], [4.13, 4.71, 2.74], [5.36, 5.32, 5.44], [4.97, 1.1, 9.21], [6.93, 3.89, 9.44], [7.89, 1.55, 7.92], [9.26, 0.28, 1.5], [8.56, 9.34, 7.02], [7.14, 8.91, 1.19], [0.49, 6.54, 2.97], [2.68, 6.84, 8.22], [6.63, 9.51, 9.03], [0.53, 5.23, 5.39], [0.21, 0.67, 7.15], [9.5, 9.11, 4.16], [8.04, 6.72, 2.1], [6.56, 8.48, 4.59], [5.18, 10.44, 6.68]], "O": [[1.71, 4.32, 7.63], [4.22, 8.26, 10.05], [3.11, 6.57, 4.17], [2.44, 1.64, 3.18], [8.21, 7.49, 9.52], [9.15, 4.73, 3.48], [8.93, 7.0, 5.18], [9.61, 5.21, 0.82], [3.07, 4.22, 5.31], [4.87, 3.88, 7.84], [4.22, 8.03, 6.15], [7.15, 7.52, 6.91], [1.25, 4.03, 3.05], [6.67, 4.62, 2.58], [2.21, 1.29, 8.75], [1.03, 5.27, 9.98], [9.43, 3.84, 8.76], [3.07, 1.37, 6.34], [7.33, 4.02, 6.83], [5.39, 2.53, 5.71], [1.34, 0.02, 1.61], [5.02, 7.17, 2.08], [8.62, 0.96, 5.35], [5.29, 2.27, 3.28], [7.15, 0.52, 2.86], [3.04, 1.96, 0.6], [2.5, 6.64, 1.54], [0.01, 6.39, 7.92]], "Si": [[4.54, 1.57, 0.33], [5.44, 0.7, 2.9], [8.07, 8.4, 5.59], [4.12, 6.87, 9.26], [5.44, 4.79, 9.11], [8.25, 4.82, 2.13], [10.22, 4.08, 10.18], [7.96, 3.31, 8.17], [1.39, 5.73, 8.39], [2.56, 8.11, 6.99], [1.38, 1.19, 6.0], [4.1, 5.94, 1.51], [9.64, 2.08, 1.55], [2.1, 7.2, 3.09], [7.59, 0.1, 1.27], [0.74, 9.03, 4.72], [1.11, 2.52, 3.66], [5.71, 3.93, 6.42], [0.03, 9.78, 0.81], [1.99, 0.05, 3.15], [8.38, 7.76, 0.65], [7.04, 2.84, 0.31], [0.21, 5.04, 3.78], [5.38, 3.62, 2.39], [8.95, 0.57, 6.87], [5.21, 9.31, 5.41], [6.66, 0.71, 8.92], [1.2, 10.48, 8.37], [3.98, 5.19, 4.41], [4.58, 1.15, 5.63], [7.65, 8.46, 8.25], [1.61, 4.12, 6.01]]}}, "density": {"method": "The volume that VASP's r²SCAN+rVV10 gave after the learned potential's quench.", "known_error": "It was 4% from the measured density (root mean square) in 45 oxide glasses and dense films.", "g_per_cm3": 2.96}, "thermal_conductivity": {"method": "Calculated by the harmonic theory of Allen and Feldman, in r²SCAN+rVV10 without spin, by our plane-wave PAW DFT code. That relaxed the cell's atoms again at its volume, to 0.003 eV/Å, and found its force constants by perturbation theory, at 500 eV and Γ. They were interpolated to 4×4×4 wavevectors, with the long-ranged forces of the Born charges. A mode's diffusivity sums its couplings to the others by the heat flux, and we gave that sum's delta function a Gaussian's standard deviation of 1.7 meV, which is four spacings of the lower half of the modes. The modes have Bose–Einstein statistics, and the structure is frozen at every temperature. Anharmonicity, the long free paths of sound waves, any electrons' heat and a film's interfaces are left out.", "known_error": "It usually reads low, and it failed its check on films. For about 55 bulk oxide glasses at room temperature, it gave a median 0.8 of the measured value, and 0.65 to 1.1 for eight in ten. About a quarter of those were measured as diffusivities, which we multiplied by our own heat capacities. For 19 oxide and nitride films the median was 0.8 too, but that range was 0.5 to 1.6, and it predicted the changes between one laboratory's films no better than assuming none. In–Zn and In–Ga–Zn oxides read 0.45 to 0.75, and no oxide of Hf or Zr could be checked. Other temperatures are nearly unchecked, and the cold values can be much lower still, as Si₃N₄'s was at 100 K.", "cautions": ["Some of these results are doubtful; see the notes after them."], "at_300_k_w_per_m_k": 1.23, "along_x_y_and_z_at_300_k_w_per_m_k": [1.12, 1.27, 1.31], "by_temperature_w_per_m_k": {"100 K": 0.477, "150 K": 0.749, "200 K": 0.958, "250 K": 1.12, "300 K": 1.23, "400 K": 1.4, "500 K": 1.49, "600 K": 1.56}, "notes_on_the_results": {"cautions": ["In this cell, halving or doubling the Gaussian changes the value at 100 K by 11%."]}}, "dielectric_response": {"method": "Perturbation theory in r²SCAN+rVV10 by our DFT code, on a shifted 2×2×2 mesh, with the ions' part from the harmonic modes at Γ. One soft mode can dominate that part in a cell.", "known_error": "These weren't themselves checked against measurements. In 356 oxide cells both constants were a median 2% above those of a method in VASP, whose static constant erred by about 25% against measured oxides. That one was 1.6 to 1.8 times too high for five of nine films with much La or Zr, and only 0.4 to 0.6 of the four highest measured constants, those of Nb₂O₅, SrTa₂O₆, LaLuO₃ and a bismuth borate.", "electronic_dielectric_constant": 3.39, "static_dielectric_constant": 8.16, "mean_born_charges_e": {"Al": 2.82, "N": -2.27, "O": -1.92, "Si": 3.23}}, "run_times": ["r²SCAN+rVV10 relaxation, perturbation theory with a field and Allen–Feldman sums in our DFT code (102 atoms): 383 s on 16 vCPUs (AMD EPYC)."]}